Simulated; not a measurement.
{"formula": "LaGaSe2", "space_group": "Cm", "property": "refractive index and optical absorption", "method": {"name": "r²SCAN+rVV10 by independent particles, moved to HSE06's gap, without excitons, local fields, phonons or spin–orbit coupling", "program": "dft", "known_error": "In our tests on 54 crystals with direct gaps over 1.2 eV, it missed the refractive index measured below the gap by 3% on average, while Abbe numbers were about a quarter too high, and absorption near the edge was often only half the measured."}, "notes": ["r²SCAN+rVV10 misplaces the f levels of La, so the transitions from or to them are unreliable.", "Coordinates of k are in the reciprocal axes of the conventional cell."], "caution": "Some of these results are doubtful; see the notes after them.", "structure": {"cell": {"a": 8.378, "b": 8.583, "c": 5.889, "beta": 110.98}, "sites": [["La", "4b", 0, 0.2485, 0], ["Ga", "2a", 0.0628, 0, 0.4199], ["Ga", "2a", 0.6527, 0, 0.413], ["Se", "2a", 0.2163, 0, 0.8639], ["Se", "2a", 0.7129, 0, 0.8549], ["Se", "4b", 0.3564, 0.2606, 0.4234]], "relaxed_in": "r²SCAN+rVV10", "starting_structure": "a calculated one from the Alexandria database"}, "values": {"refractive_index_at_long_wavelengths": 3.34, "electronic_permittivity": 11.2, "refractive_index_at_589_nm": 4.28, "refractive_index_at_589_nm_by_polarisation": {"perpendicular to the ab plane": 4.06, "along b": 4.44, "along a": 4.45}, "birefringence_at_long_wavelengths": 0.331, "birefringence_at_589_nm": 0.39, "abbe_number": null, "onset_of_direct_absorption_at_1_per_μm_eV": 1.56, "onset_above_band_gap_eV": 0.6, "onset_of_direct_absorption_at_10_per_μm_eV": 1.96, "direct_absorption_at_589_nm_per_μm": 15, "efficiency_of_an_ideal_solar_cell_0.5_μm_thick_by_direct_absorption_percent": 16.2}, "ground_state": {"method": "r²SCAN+rVV10", "program": "dft", "energy_above_hull_meV_per_atom": 31, "magnetic_order": "none"}, "notes_on_the_results": {"notes": ["Every transition is moved up by 0.25 eV, which makes the least direct gap 1.50 eV, as in HSE06. The band gap in HSE06 is 0.95 eV, and without phonons nothing is absorbed between the two.", "The transition across r²SCAN+rVV10's least direct gap, at the zone-boundary point k = (1, 0, −0.5), is weak: its Kane energy 2|p|²/m is 0.22 eV, as a mean over polarisations. The first transition at that point whose mean Kane energy is 1 eV or more lies 0.06 eV higher.", "Some polarisation reaches 1 per μm at 1.53 eV, and at 2.02 eV all of them do, a spread of 0.49 eV. The first polarisation lies along b and the last perpendicular to the ab plane, 90° apart.", "Up to 8 eV, the mean ε₂, smoothed by 0.1 eV, has peaks of 16 at 2.6 eV and 12 at 4.5 eV.", "Light of 589 nm lies above the direct gap, so the index there is the real part of a complex one, which we haven't tested and which can change fast with the wavelength. The mean index rises by 0.3651 from 656 to 486 nm, for an Abbe number of 9.0, which doesn't count, since the crystal absorbs at or near those wavelengths.", "Sunlight (AM1.5G) offers 50.8 mA/cm² above the band gap of 0.95 eV, of which a film 500 nm thick on a mirror, with no reflection at its front, absorbs 27.1 by direct transitions. With only the radiative loss of a perfect absorber with that gap, a film's efficiency would be 16.2%. With so indirect a gap a real film also absorbs with a phonon's help, as silicon does, and could be far more efficient.", "The onsets share the error of HSE06's gap. In our tests on 27 semiconductors to which it gave under 1 eV, HSE06 missed the measured gap by 0.2 eV on average.", "The remaining notes are on the crystal's structure and ground state.", "At its size, the gap in r²SCAN+rVV10 is typically 20 to 40% too narrow, by our tests, and can be under half the real one."]}, "run_times": {"this_property": ["HSE06 single point with band energies (8 atoms, 80 k-points, bands at 4 k-points): 43 s on 16 vCPUs (AMD EPYC).", "r²SCAN+rVV10 single point with independent-particle optics, 2 runs (8 atoms, 160 k-points): 59 s (1 k-point for the optics, 37 empty bands) and 22 min (61 empty bands, k·p interpolation between the k-points) on 4 vCPUs (AMD EPYC).", "Together these used 1.7 vCPU-hours."]}}